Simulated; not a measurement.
{"reaction": "B(OEt)3 → BH(OEt)2 + MeCHO", "what": "β-Hydride elimination from OEt in triethoxyborane (TEB), in the gas", "ligands": {"OEt": "ethoxo"}, "about": "Each species is calculated as one uncharged molecule in vacuum, in its lowest form found, whatever its form in a real solid, liquid or vapour. Molecules are chosen to fill series, and some have never been made.", "series": ["β-Hydride elimination from OEt in M(OEt)3, in the gas", "β-Hydride elimination from X in BX3, in the gas", "β-Hydride elimination from OEt in B(OEt)Z2, in the gas"], "method": {"program": "The DFT code, in Gaussian basis sets, with all electrons and scalar relativity (X2C).", "structures": "Shapes, conformers and spins were searched with the learned potential OrbMol-v2. The lowest few of each spin were then relaxed in PBE0-D3(BJ), which also gave the harmonic vibrations. That used x2c-TZVPPall on C and H, and the energies' basis on other atoms.", "energies": "Single points on those structures, each with a search for lower electronic states, in x2c-TZVPPall (quadruple zeta from K on) with added diffuse functions, and with no counterpoise correction. Open shells are unrestricted, and so is a singlet where that lowers it. Each species has the spin that is lowest in ωB97M-V, which is the main method. ωB97M(2) is a double hybrid.", "CCSD(T)": "On restricted Hartree–Fock orbitals, in x2c-TZVPPall, plus MP2's change on going to x2c-QZVPPall with added diffuse functions. Hf to Hg instead have cc-pwCVTZ-PP and cc-pwCVQZ-PP, with core potentials. The valence is correlated, with any shells just under it, and the rest is frozen. It isn't extrapolated to a complete basis.", "thermal_terms": "An ideal gas at 1 bar, of rigid rotors with PBE0-D3(BJ)'s unscaled harmonic vibrations. The entropy of modes under about 100 cm⁻¹ is damped by Grimme's formula. Only one conformer counts, so entropies and free energies of floppy molecules are rough. All the methods share these terms, and the spin–orbit shift.", "charges_and_bond_orders": "Intrinsic charges and spin populations come from the DFT code's own form of intrinsic atomic orbitals, and bond orders are Wiberg–Mayer indices in similar orbitals.", "spin_orbit_coupling": "Only degenerate radicals' first-order lowering is counted, from their PBE0 orbitals, or for a free atom from the DFT code's built-in PBE atom."}, "check_against_measurements": "This kind of step is unchecked, as the check had no such case. On 16 measured enthalpies of reductive elimination (of H2, CH4, SiH4 or a halogen, mostly from groups 13 and 14), ωB97M-V is off by a mean of 11 kJ/mol (3.7%), and passes the marks that were set beforehand.", "check_of_the_search": "Of 139 random reactions that were searched again, with 2.5 times the effort and other random starts, 0 of 263 species and 2 of 32 saddles came out over 4 kJ/mol lower. The largest fall in a barrier was 41 kJ/mol (13%). The reaction enthalpies moved by a mean of 0.1 kJ/mol (0.04%). That leaves out 1 whose repeat hadn't ended.", "products_less_reactants": {"enthalpy_at_298_K_kJ_per_mol": {"ωB97M-V": 186.8, "PBE0-D3(BJ)": 189.9, "r²SCAN-D4": 187.9, "ωB97M(2)": 184.0, "CCSD(T)": 187.1}, "agreement": "The 5 values agree on its sign. They span 6 kJ/mol, or 3% of ωB97M-V's.", "its_parts_kJ_per_mol": {"ωB97M-V electronic energy": 204.0, "spin–orbit shift": 0.0, "PBE0-D3(BJ) zero-point energy": -19.9, "heating to 298 K": 2.7}, "PBE0-D3(BJ)_entropy_at_298_K_J_per_mol_K": 195, "ωB97M-V_Gibbs_energy_at_1_bar_kJ_per_mol": {"298 K": 129, "500 K": 87, "700 K": 46}, "D3(BJ)_dispersion's_part_of_PBE0's_value_kJ_per_mol": 10.4}, "barrier": {"path": "One step, in the reactant's spin, in which a hydrogen moves from the ligand's β carbon to the centre, through a four-membered ring. No other mechanism was searched, and one may be faster.", "search": "It's the lowest found in 48 tries with the learned potential OrbMol-v2, refined in PBE0-D3(BJ). Only the potential's own saddle, which lies close by, was followed downhill to both sides.", "check_against_measurements": "This reaction counts as unchecked, as the check had too few cases like it. A check on 9 measured activation energies (of β-hydride elimination from alkyls of B, Al and Ga, and of the decay of SiH4, Si2H6 and GeH4) missed its marks, as only 5 gave a saddle in PBE0. With ωB97M-V added for such saddles, 9 of the same cases give one, and ωB97M-V is off by a mean of 10 kJ/mol (6.3%), and most on Si2H6, whose saddle lies under its products. Its changes between like molecules are 83% off, and too few are clear for a verdict.", "from_the_separate_reactants_to_the_saddle_without_tunnelling": {"enthalpy_at_298_K_kJ_per_mol": {"ωB97M-V": 284.7, "PBE0-D3(BJ)": 278.3, "r²SCAN-D4": 270.0, "ωB97M(2)": 288.5, "CCSD(T)": 292.5}, "agreement": "The 5 values agree on its sign. They span 22 kJ/mol, or 8% of ωB97M-V's.", "its_parts_kJ_per_mol": {"ωB97M-V electronic energy": 301.5, "spin–orbit shift": 0.0, "PBE0-D3(BJ) zero-point energy": -17.0, "heating to 298 K": 0.2}, "PBE0-D3(BJ)_entropy_at_298_K_J_per_mol_K": 10, "ωB97M-V_Gibbs_energy_at_1_bar_kJ_per_mol": {"298 K": 282, "500 K": 279, "700 K": 277}, "D3(BJ)_dispersion's_part_of_PBE0's_value_kJ_per_mol": -0.4}, "saddle_in_PBE0-D3(BJ)": {"imaginary_wavenumber_cm⁻¹": 642, "breaking": [{"bond": "C–H", "length_Å": 1.664, "order": 0.2}, {"bond": "B–O", "length_Å": 1.822, "order": 0.38}], "forming": [{"bond": "B–H", "length_Å": 1.281, "order": 0.64}], "moving_hydrogen's_intrinsic_charge_e": 0.01, "centre's_intrinsic_charge_e": 0.49, "atoms_Å": "B 0.000 0.000 0.000; C -1.820 -2.443 2.074; C -1.280 -1.899 0.776; O -0.523 -0.742 1.035; H -2.456 -1.705 2.566; H -2.410 -3.344 1.894; H -1.002 -2.696 2.750; H -2.107 -1.657 0.093; H -0.649 -2.647 0.282; C 0.724 0.227 -2.859; C 0.342 -0.783 -1.829; O 1.129 -1.113 -0.899; H 1.382 -0.286 -3.568; H -0.145 0.599 -3.401; H 1.275 1.044 -2.397; H -0.780 0.132 -1.008; H -0.465 -1.477 -2.117; C 2.311 2.539 1.286; C 1.683 1.170 1.222; O 0.687 1.167 0.212; H 2.773 2.797 0.331; H 3.081 2.567 2.059; H 1.561 3.296 1.518; H 1.231 0.906 2.183; H 2.435 0.409 0.988"}}, "rates": {"method": "Transition-state theory for this one path, with no tunnelling or recrossing. It's capped where the step or its reverse would outrun the collisions of hard spheres 5 Å across. It's the forward rate alone, in the high-pressure limit, so a small molecule at a reactor's pressure can be far slower, and a surface far faster. The rates aren't checked against measurements, and an error of 10 kJ/mol changes one 8-fold at 300 °C. The methods share their entropies, whose error can be tenfold too, and isn't in the spread.", "200 °C": {"log10_of_the_rate_per_s": {"ωB97M-V": -17.9, "PBE0-D3(BJ)": -17.2, "r²SCAN-D4": -16.2, "ωB97M(2)": -18.3, "CCSD(T)": -18.7}, "spread_across_methods_in_powers_of_ten": 2.5, "in_ωB97M-V": {"set_by": "the saddle", "ΔH_kJ_per_mol": 285, "log10_of_the_prefactor_of_exp(−ΔH/RT)_per_s": 13.6}}, "300 °C": {"log10_of_the_rate_per_s": {"ωB97M-V": -12.3, "PBE0-D3(BJ)": -11.7, "r²SCAN-D4": -11.0, "ωB97M(2)": -12.6, "CCSD(T)": -13.0}, "spread_across_methods_in_powers_of_ten": 2.0, "in_ωB97M-V": {"set_by": "the saddle", "ΔH_kJ_per_mol": 285, "log10_of_the_prefactor_of_exp(−ΔH/RT)_per_s": 13.6}}, "400 °C": {"log10_of_the_rate_per_s": {"ωB97M-V": -8.4, "PBE0-D3(BJ)": -7.9, "r²SCAN-D4": -7.2, "ωB97M(2)": -8.7, "CCSD(T)": -9.0}, "spread_across_methods_in_powers_of_ten": 1.7, "in_ωB97M-V": {"set_by": "the saddle", "ΔH_kJ_per_mol": 284, "log10_of_the_prefactor_of_exp(−ΔH/RT)_per_s": 13.7}}}, "species": [{"species": "B(OEt)3", "name": "triethoxyborane (TEB)", "formula": "C6H15BO3", "spin": "singlet", "starts_relaxed": {"by the learned potential": 48, "by DFT, until clearly higher": 3}, "in_PBE0-D3(BJ)": {"bonds_to_the_centre": [{"ligand": "OEt", "count": 3, "distances_Å": {"B–O": 1.364}, "bond_order": 1.07, "relaxed_force_constant_N_per_m": 605, "ligand's_intrinsic_charge_e": -0.22}], "angles_degrees": {"O–B–O": [120]}, "centre's_charge_e": {"intrinsic": 0.67, "Bader": 2.38}, "dipole_moment_D": 0.3, "highest_filled_level_eV": -8.01, "orbital_gap_eV": 7.88, "zero_point_energy_kJ_per_mol": 575.5, "entropy_at_298_K_J_per_mol_K": 454, "strongest_harmonic_infrared_bands_[cm⁻¹,km/mol]": [[1368, 487], [1401, 212], [1456, 423], [1523, 208], [3055, 185]], "atoms_Å": "B 0.000 0.000 0.000; C -2.081 -1.975 1.423; C -0.705 -2.162 0.828; O 0.072 -0.981 0.944; H -2.635 -1.212 0.875; H -2.646 -2.909 1.373; H -2.010 -1.672 2.469; H -0.780 -2.457 -0.222; H -0.159 -2.943 1.361; C -1.979 1.853 -1.705; C -0.907 0.855 -2.074; O -0.793 -0.166 -1.097; H -1.720 2.368 -0.779; H -2.090 2.601 -2.493; H -2.940 1.353 -1.569; H -1.155 0.355 -3.013; H 0.055 1.359 -2.201; C 0.741 1.960 2.422; C 1.538 1.347 1.294; O 0.732 1.142 0.146; H 0.287 2.900 2.107; H 1.388 2.161 3.279; H -0.050 1.281 2.744; H 1.984 0.402 1.611; H 2.344 2.017 0.987"}}, {"species": "BH(OEt)2", "name": "diethoxyborane", "formula": "C4H11BO2", "spin": "singlet", "starts_relaxed": {"by the learned potential": 32, "by DFT, until clearly higher": 3}, "in_PBE0-D3(BJ)": {"bonds_to_the_centre": [{"ligand": "H", "count": 1, "distances_Å": {"B–H": 1.199}, "bond_order": 0.94, "relaxed_force_constant_N_per_m": 368, "ligand's_intrinsic_charge_e": -0.02}, {"ligand": "OEt", "count": 2, "distances_Å": {"B–O": 1.358}, "bond_order": 1.14, "relaxed_force_constant_N_per_m": 620, "ligand's_intrinsic_charge_e": -0.2}], "angles_degrees": {"H–B–O": [118, 121], "O–B–O": [121]}, "centre's_charge_e": {"intrinsic": 0.41, "Bader": 2.21}, "dipole_moment_D": 1.66, "highest_filled_level_eV": -8.17, "orbital_gap_eV": 8.03, "zero_point_energy_kJ_per_mol": 409.9, "entropy_at_298_K_J_per_mol_K": 387, "strongest_harmonic_infrared_bands_[cm⁻¹,km/mol]": [[1371, 237], [1404, 94], [1464, 264], [1525, 133], [2604, 143]], "atoms_Å": "B 0.000 0.000 0.000; H 0.753 -0.798 0.482; C -1.351 -2.201 -2.197; C -0.155 -1.295 -2.035; O -0.491 -0.162 -1.255; H -2.186 -1.660 -2.645; H -1.675 -2.592 -1.230; H -1.103 -3.046 -2.842; H 0.184 -0.930 -3.008; H 0.677 -1.833 -1.570; C -2.678 1.683 0.538; C -1.245 2.057 0.244; O -0.344 1.075 0.742; H -2.950 0.762 0.019; H -2.825 1.536 1.609; H -3.351 2.475 0.204; H -0.981 2.992 0.742; H -1.096 2.188 -0.831"}}, {"species": "MeCHO", "name": "acetaldehyde", "formula": "C2H4O", "smiles": "CC=O", "spin": "singlet"}], "run_times": ["search over shapes, conformers and spins, with the learned potential OrbMol-v2, 3 runs (7 to 25 atoms): 18 to 128 s each on 4 vCPUs (AMD EPYC).", "PBE0-D3(BJ) relaxations and vibrations, in the DFT code, 2 runs (18 to 25 atoms): 43 to 110 s each on 8 vCPUs (AMD EPYC).", "single points in four functionals, with PBE0's charges and bond orders, in the DFT code, 3 runs (18 to 25 atoms): 46 to 94 s each on 8 vCPUs (AMD EPYC).", "PBE0-D3(BJ) relaxations and vibrations, in the DFT code (7 atoms): 23 s on 4 vCPUs (AMD EPYC).", "single points in four functionals, with PBE0's charges and bond orders, in the DFT code (7 atoms): 18 s on 4 vCPUs (AMD EPYC).", "CCSD(T) in a triple-zeta basis, and MP2 in a quadruple-zeta one, in the DFT code, 2 runs (25 atoms): 406 to 410 s each on 32 vCPUs (AMD EPYC).", "CCSD(T) in a triple-zeta basis, and MP2 in a quadruple-zeta one, in the DFT code (18 atoms): 99 s on 16 vCPUs (AMD EPYC).", "CCSD(T) in a triple-zeta basis, and MP2 in a quadruple-zeta one, in the DFT code (7 atoms): 10 s on 4 vCPUs (AMD EPYC).", "search for the saddle point, with the learned potential OrbMol-v2 (25 atoms): 438 s on 4 vCPUs (AMD EPYC).", "PBE0-D3(BJ) saddle search and vibrations, in the DFT code (25 atoms): 101 s on 8 vCPUs (AMD EPYC)."]}